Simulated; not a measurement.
{"formula": "C14H24Cl12MnN8Nb6", "space_group": "Fm-3m", "property": "lattice thermal conductivity", "of": {"temperature_K": 300}, "method": {"name": "the phonons' Boltzmann equation with three-phonon, four-phonon and isotope scattering but none by spins, and wave-like tunnelling between branches, on forces from r²SCAN+rVV10", "program": "The DFT code, phono3py 4.13 and FourPhonon 1.3, with our own scripts for the force constants", "known_error": "In our tests near 300 K, some in PBEsol, crystals that were too anharmonic for this method or had imaginary modes came out at 0.3 to 4 times the measured value."}, "notes": ["The forces are those of the ferromagnetic state that was calculated, at 0 K. Heat that the spins carry is left out, and so is their scattering of phonons. That scattering would lower the lattice's part, above all where the spins are disordered. In our test at 300 K, MnF₂, MnO and MnTe, and NiO and Fe₂O₃ with a U, came out at 0.7 to 1.4 times their measured conductivities, but Cr₂O₃ at 3.4 times.", "An element's sites are numbered in the order in which the structure lists them.", "Wavevectors q are in the reciprocal axes of the conventional cell.", "The remaining notes are on the crystal's structure and ground state.", "Without a U, the gap in r²SCAN+rVV10 of a compound with moments on an open d shell can be several times too narrow.", "r²SCAN+rVV10 can choose the wrong magnetic order, or give one to a crystal that really has none."], "caution": "Some of these results are doubtful; see the notes after them.", "values": {"conductivity_W_per_m_K": null}, "structure": {"cell": {"a": 15.365}, "sites": [["Mn", "4a", 0, 0, 0], ["Nb", "24e", 0.3654, 0, 0], ["C", "24e", 0.219, 0, 0], ["C", "32f", 0.1938, 0.1938, 0.1938], ["N", "8c", 0.25, 0.25, 0.25], ["N", "24e", 0.1435, 0, 0], ["H", "96k", 0.1533, 0.1533, 0.2355], ["Cl", "48i", 0.5, 0.1593, 0.1593]], "relaxed_in": "r²SCAN+rVV10", "starting_structure": "a measured one from the Crystallography Open Database"}, "ground_state": {"method": "r²SCAN+rVV10", "program": "dft", "energy_above_hull_meV_per_atom": 258, "magnetic_order": "ferromagnetic", "kind_of_order_is_decided_in_this_method": false}, "notes_on_the_results": {"notes": ["The conductivity isn't settled, since the calculation gives its phonons a mean width of 24.4% of their frequencies, counting none as over 100%, which is too wide for the method, whose limit is 8%. That width may be the method's error, since the crystal has stiff bonds, with phonons up to 3171 cm⁻¹, and where such bonds swing, as in a molecular ion, this method can overstate four-phonon scattering. Without four-phonon scattering, whose calculated rates are unsure once they are so high, the mean width would be 2.4%. The fitted force constants give no imaginary phonon.", "The solution itself came to 1.83 W/(m K), as a mean over directions. That and the figures below may be far off, and count as no values. In our tests, crystals that were too anharmonic mostly came out at 0.4 to 0.9 times their measured conductivities, but CuI at 4 times. The force constants were fitted to the forces in 22 randomly displaced supercells, with Born charges found by perturbation theory with PBEsol+U, on the crystal as relaxed in that, with a U of 3.9 eV on Mn.", "The heat capacity is 1.65 MJ/(m³ K). In displacements as large as classical thermal motion's, the cubic forces are 15% of the harmonic ones. The strongest bonds set that figure, which says little of a loosely held atom. Over all the modes, most of which carry little heat, the phonons' widths are on average 24.4% of their frequencies, and would be 2.4% without four-phonon scattering. Four-phonon collisions make 42% of the scattering of those that carry the heat.", "Half of the heat is carried by phonons below 25 cm⁻¹, and nine tenths below 82, in a spectrum that reaches 3171 and whose widest gap runs from 2210 to 3065. Half is carried by free paths of over 17 nm, in modes that hold 0.26% of the heat capacity. Half is carried by phonons that are faster than 2.3 km/s, and half by those that live longer than 7.4 ps. These medians follow whichever modes still carry the heat, so more scattering can raise them.", "By frequency, in steps of 20 cm⁻¹ from zero, the shares of the heat are 48, 36, 5, 0, 1, 1, 1, 1, 0 and 4%, with 2% above 200. By branch, counted from the lowest at each wavevector, the first 6 carry 40, 23, 18, 1, 2 and 5%, and the other 189 together 10%.", "These are the 8 modes with the largest shares of the heat on this mesh of 125 wavevectors, each with its number of equivalent wavevectors, its frequency, speed and lifetime, and their joint share: branch 1 at q = (1/5, 1/5, 1/5), ×8, 19 cm⁻¹, 2.3 km/s, 19 ps, 17.7%; branch 2 at q = (1/5, 1/5, 1/5), ×8, 19 cm⁻¹, 2.3 km/s, 19 ps, 17.7%; branch 3 at q = (1/5, 1/5, 1/5), ×8, 29 cm⁻¹, 3.6 km/s, 5.6 ps, 13.0%; branch 1 at q = (3/5, 1/5, 1/5), ×24, 25 cm⁻¹, 1.8 km/s, 7.5 ps, 8.6%; branch 1 at q = (2/5, 2/5, 0), ×12, 20 cm⁻¹, 1.7 km/s, 12 ps, 7.4%; branch 6 at q = (2/5, 0, 0), ×6, 38 cm⁻¹, 3.1 km/s, 2.4 ps, 2.9%; branch 1 at q = (2/5, 0, 0), ×6, 13 cm⁻¹, 1.5 km/s, 9.5 ps, 2.7%; branch 2 at q = (2/5, 0, 0), ×6, 13 cm⁻¹, 1.5 km/s, 9.5 ps, 2.7%. The modes nearest Γ also stand for the longer waves that the mesh misses, so their shares, and those of the lowest frequencies, depend on the mesh. The four-phonon rates are sampled at random, so the lifetime and share of a mode that is scattered mostly that way can be far off.", "It would be 21% higher without four-phonon scattering, the same with one isotope of each element, and the same by relaxation times. Tunnelling between modes gives 84% of it, or 1.5 W/(m K), which is left out of the shares of the heat above. Our own correction for the longest sound waves, which phono3py's mesh samples poorly, gives 4% of the conductivity. In grains of 100 nm, whose walls scatter every phonon, it is 1.77 W/(m K), or 97% as much. That includes 1.5 W/(m K) of tunnelling, which was calculated again with the walls' scattering added to the modes' widths. Of the heat in those grains, tunnelling aside, half is carried below 25 cm⁻¹ and nine tenths below 112, and the lowest three branches carry 76%. Tunnelling isn't calculated again for the mean values without four-phonon scattering and with one isotope of each element, but is held at 1.5 W/(m K).", "By the fitted force constants, the lowest optical mode at Γ is 25 cm⁻¹, with 35% of its kinetic energy on Cl, 28% on N (28% on N2), 21% on Nb and 15% on C (14% on C1); and the lowest mode of the waves that double the cell, at X, is 27 cm⁻¹, moving the atoms mostly across the wavevector, with 47% of its kinetic energy on Nb and 32% on Cl. Under 40 cm⁻¹ the fit can be off by tens of cm⁻¹, and can hide a weak instability. A mode can be low because its atoms are heavy, so these shares needn't show which atom is held most loosely.", "At 300 K its phonons are strongly damped. Heat then also shifts their frequencies, which is left out, and can change the value by a third or more. The widths and the four-phonon share may be too high, and the conductivity too low, since the crystal has stiff bonds, with phonons up to 3171 cm⁻¹, and where such bonds swing, as in a molecular ion, this method can overstate four-phonon scattering. Hydrogen's zero-point motion is large, and its effect on the force constants is left out. In our test, r²SCAN gave LiH 1.5 times its measured conductivity, and NaH 3 times a pressed pellet's.", "A separate calculation of its harmonic spectrum, by frozen waves, found no imaginary mode at its own wavevectors.", "The remaining notes are on the crystal's structure and ground state.", "The magnetic order is undecided, since the lowest states are too close to rank with confidence. The spins lie 10.9 Å or more apart and hardly couple, so they would be paramagnetic at all but the lowest temperatures."]}, "run_times": {"this_property": ["Drawing of randomly displaced supercells: 4 s on 4 vCPUs (AMD EPYC).", "r²SCAN+rVV10 single point, 26 runs (spin-polarised): from 50 s (260 atoms, 2 k-points) to 4.3 min (325 atoms, 6 k-points) on 16 vCPUs (AMD EPYC), summing to 44 min.", "PBEsol+U single point (65 atoms, 16 k-points, spin-polarised): 19 s on 4 vCPUs (AMD EPYC).", "PBEsol+U relaxation, 2 runs (65 atoms, spin-polarised): 15 s (4×4×4 k-mesh, 2 steps) and 21 s (16 k-points, 7 steps) on 16 vCPUs (AMD EPYC).", "PBEsol+U single point with band energies, 2 runs (65 atoms, 4×4×4 k-mesh, spin-polarised): 16 s (bands at 8 k-points) and 20 s (bands at 6 k-points) on 16 vCPUs (AMD EPYC).", "PBEsol+U DFPT permittivity and Born charges with their ground state (65 atoms, 3×3×3 k-mesh, further k-points of its own for the field's response, spin-polarised): 58 s on 16 vCPUs (AMD EPYC).", "phono3py and FourPhonon, phonon Boltzmann transport with three-phonon scattering and randomly sampled four-phonon processes, after a fit of force constants to given forces (65 atoms, 125 three-phonon q-points): 9.2 min on 16 vCPUs (AMD EPYC).", "Together these used 15 vCPU-hours."]}}